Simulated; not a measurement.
{"formula": "LaO", "space_group": "Fddd", "property": "band gap", "method": {"name": "HSE06, without phonons or spin–orbit coupling", "program": "dft", "known_error": "In our tests HSE06 closed several narrow gaps, of up to 0.3 eV, and an optical one of 0.75 eV. A zero can also be false where the real crystal has a lower symmetry."}, "notes": ["The calculation keeps the crystal's symmetry, so it could miss a gap that needs orbitals or charges to order, or atoms to pair."], "structure": {"origin_choice": 2, "cell": {"a": 7.835, "b": 9.121, "c": 11.216}, "sites": [["La", "16f", 0.125, 0.3307, 0.125], ["O", "16g", 0.125, 0.125, 0.2559]], "relaxed_in": "r²SCAN+rVV10", "starting_structure": "a calculated one from the Alexandria database"}, "values": {"band_gap_eV": 0.0}, "measured": ["Measured on LaO (NaCl type, Fm-3m): band gap 0 eV (metallic, no gap)."], "ground_state": {"method": "r²SCAN+rVV10", "program": "dft", "energy_above_hull_meV_per_atom": 72, "band_gap_eV": 0.0, "magnetic_order": "none"}, "notes_on_the_results": {"notes": ["The valence and conduction bands overlap, by at least 0.19 eV.", "The remaining notes are on the crystal's structure and ground state.", "The crystal lies 72 meV per atom above another structure of this formula, one from the Materials Project in space group Fm-3m."]}, "run_times": {"this_property": ["HSE06 single point with band energies (8 atoms, 105 k-points, bands at 10 k-points): 3.5 min on 16 vCPUs (AMD EPYC)."]}}